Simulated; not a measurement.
{"formula": "LiBaAuSe2", "space_group": "Cmme", "property": "relaxed structure and formation energy", "method": {"name": "r²SCAN+rVV10", "program": "dft"}, "notes": ["A learned potential took the relaxation's first steps, and DFT finished it. No distortion of lower symmetry was looked for, except any that an order of spins or orbitals brings, so the crystal may be unstable against one.", "The values with spin–orbit coupling rest on a further run, with no atom moved. All the others leave it out.", "The hull is built from a list of measured and predicted phases of these elements, in the same method. Most of those were relaxed by a learned potential and then loosely by DFT, which in a few left the potential's cell as it was.", "In our tests the cohesive energies of 22 transition metals missed by 0.4 eV per atom on average, and a compound carries its elements' errors in proportion.", "The formation energy is relative to bcc Li, bcc Ba, fcc Au and trigonal Se.", "Our list of phases has no other structure of this formula, so none was compared.", "The gap in r²SCAN+rVV10 is typically 20 to 30% too narrow, by our tests.", "With spin–orbit coupling a gap in r²SCAN+rVV10 is usually too narrow, so it needn't be nearer the real one than the gap without."], "structure": {"cell": {"a": 6.058, "b": 14.139, "c": 5.786}, "sites": [["Li", "4a", 0.25, 0, 0], ["Ba", "4g", 0, 0.25, 0.2697], ["Au", "4d", 0, 0, 0.5], ["Se", "8m", 0, 0.1279, 0.7803]], "relaxed_in": "r²SCAN+rVV10", "before_relaxation": {"source": "a calculated one from the Alexandria database", "space_group": "Cmme", "cell": {"a": 6.183, "b": 14.295, "c": 5.857}, "sites": [["Li", "4a", 0.25, 0, 0], ["Ba", "4g", 0, 0.25, 0.2695], ["Au", "4d", 0, 0, 0.5], ["Se", "8m", 0, 0.1283, 0.7799]]}}, "values": {"formation_energy_eV_per_atom": -1.365, "energy_above_hull_meV_per_atom": 37, "cohesive_energy_eV_per_atom": 3.98, "band_gap_eV": 1.24, "gap_is_direct": false, "least_direct_gap_eV": 1.41, "density_g_per_cm3": 6.69, "volume_Å3_per_atom": 24.78, "magnetic_order": "none", "formation_energy_with_spin_orbit_eV_per_atom": -1.357, "band_gap_with_spin_orbit_eV": 1.14, "least_direct_gap_with_spin_orbit_eV": 1.3, "dimensions_of_bonding": 3, "is_polar": false, "nearest_neighbours_Å": {"Au–Se": 2.43, "Li–Se": 2.68, "Ba–Se": 3.32}, "neighbours": {"Li": "4 Se at 2.68 Å [LiSe₄ tetrahedron, angles 95 to 123°]", "Ba": "8 Se (2 at 3.32, 2 at 3.42 and 4 at 3.50 Å) [distorted BaSe₈ cube]", "Au": "2 Se at 2.43 Å (180° apart) and 2 Au at 3.03 Å", "Se": "1 Au at 2.43 Å, 2 Li at 2.68 Å and 4 Ba (1 at 3.32, 1 at 3.42 and 2 at 3.50 Å)"}, "shortest_distances_of_other_pairs_Å": {"Li–Li": 3.03, "Li–Au": 3.27, "Ba–Au": 3.78}, "lowest_mixture_of_other_formulas": [{"formula": "BaSe", "space_group": "Fm-3m", "share_of_atoms": 0.4, "formation_energy_eV_per_atom": -2.395, "structure_is_from": "the Materials Project"}, {"formula": "Li2Se", "space_group": "Fm-3m", "share_of_atoms": 0.3, "formation_energy_eV_per_atom": -1.42, "structure_is_from": "the Materials Project"}, {"formula": "AuSe", "space_group": "C2/m", "share_of_atoms": 0.2, "formation_energy_eV_per_atom": -0.088, "structure_is_from": "the Materials Project"}, {"formula": "Au", "share_of_atoms": 0.1}], "energy_above_that_mixture_meV_per_atom": 37}, "notes_on_the_results": {"notes": ["Through its 4 Se, Li shares edges with 2 Li and 4 Ba, and corners with 8 Ba. Through its 8 Se, Ba shares faces with 4 Ba, edges with 4 Li and 4 Ba, and corners with 8 Li. That count leaves out Au.", "No moments survive from a start with parallel spins.", "The band gap is indirect, from the zone-boundary point k = (0, 0, 0.5) to the zone-boundary point k = (0, 1, 0). The least direct gap lies at the zone-boundary point k = (0, 1, 0). Here k is in the reciprocal axes of the conventional cell."], "on_the_method": {"known_error": "On compounds with a large volume per atom in our tests, it missed measured formation enthalpies by 0.06 eV per atom and volumes by 1.7% on average. Its competing phases and elements may have used any of our builds. Put on one zero, their energies agreed within 0.13 meV per atom in nine of ten, but about one magnetic run in fifty ended in another state."}}, "run_times": {"relaxation_and_ground_state": ["The learned potential PET-MAD, first guess at the structure, which DFT may not use (10 atoms): 15 s on 4 vCPUs (AMD EPYC).", "r²SCAN+rVV10 single point, 3 runs (10 atoms): from 11 s (36 k-points) to 20 s (160 k-points) on 4 vCPUs (Intel Xeon), summing to 44 s.", "r²SCAN+rVV10 relaxation (10 atoms, 36 k-points, 5 steps): 18 s on 4 vCPUs (Intel Xeon).", "r²SCAN+rVV10 single point with band energies (10 atoms, 36 k-points, bands at 63 k-points): 6 s on 16 vCPUs (AMD EPYC).", "r²SCAN+rVV10 single point with band energies (10 atoms, 36 k-points, bands at 15 k-points): 13 s on 4 vCPUs (Intel Xeon).", "r²SCAN+rVV10+SOC single point with band energies, 2 runs (10 atoms, 36 k-points): 12 s (bands at 9 k-points) and 19 s (with a search for the band edges over many further k-points) on 16 vCPUs (Intel Xeon).", "Together these used 16 vCPU-minutes."]}}